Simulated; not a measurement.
{"formula": "Y3Ir9Sn3Si2", "space_group": "P-62m", "property": "relaxed structure and formation energy", "method": {"name": "r²SCAN", "program": "our DFT code", "known_error": "On alloys and other crystals with few anions or none in our tests, it missed measured formation enthalpies by 0.05 eV per atom and volumes by 1.5% on average. Its competing phases and elements may have used any of our builds. Put on one zero, their energies agreed within 0.13 meV per atom in nine of ten, but about one magnetic run in fifty ended in another state."}, "notes": ["A learned potential took the relaxation's first steps, and DFT finished it. No distortion of lower symmetry was looked for, except any that an order of spins or orbitals brings, so the crystal may be unstable against one.", "The values with spin–orbit coupling rest on a further run, with no atom moved. All the others leave it out. In our tests on six compounds, our DFT code and VASP differed by 0.01 eV per atom on average in the coupling's effect on the formation energy.", "The hull is built from a list of measured and predicted phases of these elements, in the same method. Most of those were relaxed by a learned potential and then loosely by DFT, which in a few left the potential's cell as it was.", "In our tests the cohesive energies of 22 transition metals missed by 0.4 eV per atom on average, and a compound carries its elements' errors in proportion.", "The states at the Fermi level are averaged over about 0.1 eV.", "A label such as Ir1 counts that element's sites, in the structure's order.", "The formation energy is relative to hcp Y (ferromagnetic in r²SCAN, unlike the real metal; the moments lower that metal by about 40 meV per Y atom), fcc Ir, grey Sn and diamond Si.", "Our list of phases has no other structure of this formula, so none was compared.", "r²SCAN puts grey tin, the reference for Sn, about 0.1 eV per atom too far below white tin, the metal (against the real difference in Mehl et al., arXiv:2010.07168). So a metal's formation energy can be about 0.1 eV too high for each Sn atom, as our fit to measured intermetallics also finds, with a wide scatter. That changes its energy above the hull only where elemental Sn is a competing phase."], "values": {"formation_energy_eV_per_atom": -0.754, "energy_above_hull_meV_per_atom": 26, "cohesive_energy_eV_per_atom": 6.38, "band_gap_eV": 0.0, "states_at_fermi_level_per_eV_per_atom": 0.29, "unenhanced_sommerfeld_coefficient_mJ_per_K2_per_mol_of_atoms": 0.67, "density_g_per_cm3": 13.75, "volume_Å3_per_atom": 17.11, "magnetic_order": "none", "formation_energy_with_spin_orbit_eV_per_atom": -0.728, "band_gap_with_spin_orbit_eV": 0.0, "states_at_fermi_level_with_spin_orbit_per_eV_per_atom": 0.29, "dimensions_of_bonding": 3, "is_polar": false, "nearest_neighbours_Å": {"Ir–Si": 2.42, "Ir–Sn": 2.72, "Y–Ir": 2.91}, "neighbours": {"Y": "10 Ir (2 at 2.91, 4 at 3.12 and 4 at 3.13 Å), 2 Si at 2.96 Å, 3 Sn (2 at 3.39 and 1 at 3.50 Å) and 2 Y at 3.57 Å", "Ir1": "4 Sn at 2.72 Å, 4 Ir (2 at 2.76 and 2 at 2.99 Å) and 2 Y at 2.91 Å", "Ir2": "2 Si at 2.42 Å (95° apart), 2 Sn at 2.78 Å, 4 Ir (2 at 2.84, 1 at 2.99 and 1 at 3.12 Å) and 4 Y (2 at 3.12 and 2 at 3.13 Å)", "Sn": "8 Ir (4 at 2.72 and 4 at 2.78 Å) and 2 Y at 3.39 Å [1 more Y at 3.50 Å]", "Si": "6 Ir at 2.42 Å and 3 Y at 2.96 Å"}, "shortest_distances_of_other_pairs_Å": {"Sn–Sn": 3.57, "Si–Si": 3.57, "Sn–Si": 3.78}, "lowest_mixture_of_other_formulas": [{"formula": "YIr2", "space_group": "Fd-3m", "share_of_atoms": 0.382, "formation_energy_eV_per_atom": -0.872, "structure_is_from": "the Materials Project"}, {"formula": "Y5Ir19Si12", "space_group": "P-62m", "share_of_atoms": 0.353, "formation_energy_eV_per_atom": -1.039, "structure_is_by_analogy": true}, {"formula": "IrSn2", "space_group": "Fm-3m", "share_of_atoms": 0.265, "formation_energy_eV_per_atom": -0.298, "structure_is_from": "the Materials Project"}], "energy_above_that_mixture_meV_per_atom": 26}, "structure": {"cell": {"a": 9.706, "c": 3.565}, "sites": [["Y", "3f", 0.4007, 0, 0], ["Ir", "3g", 0.164, 0, 0.5], ["Ir", "6k", 0.1855, 0.7033, 0.5], ["Sn", "3f", 0.7611, 0, 0], ["Si", "2c", "1/3", "2/3", 0]], "relaxed_in": "r²SCAN", "before_relaxation": {"source": "a guess, made by putting other elements into another crystal's structure, and relaxing or resizing it with learned potentials", "space_group": "P-62m", "cell": {"a": 9.682, "c": 3.582}, "sites": [["Y", "3f", 0.403, 0, 0], ["Ir", "3g", 0.1658, 0, 0.5], ["Ir", "6k", 0.1865, 0.7043, 0.5], ["Sn", "3f", 0.7629, 0, 0], ["Si", "2c", "1/3", "2/3", 0]]}}, "notes_on_the_results": {"notes": ["The relaxed crystal is itself among the listed phases, one built by analogy with a form of Ho₃Rh₉Sn₃Si₂.", "No lower state came from starting with parallel spins."]}, "run_times": {"relaxation_and_ground_state": ["The learned potential PET-MAD, first guess at the structure, which DFT may not use (17 atoms): 17 s on 4 vCPUs (AMD EPYC).", "Our DFT code, r²SCAN single point, 5 runs (17 atoms): from 34 s (160 k-points, light settings) to 71 s (350 k-points) on 4 vCPUs (Intel Xeon), summing to 4.8 min.", "Our DFT code, r²SCAN relaxation, 2 runs (17 atoms, 5 steps): 19 s (176 k-points) and 23 s (350 k-points) on 16 vCPUs.", "Our DFT code, r²SCAN single point with band energies (17 atoms, 176 k-points, bands at 100 k-points): 37 s on 16 vCPUs (Intel Xeon).", "Our DFT code, r²SCAN single point with density of states (17 atoms, 72 k-points, 576-point k-mesh for the density of states): 28 s on 16 vCPUs (Intel Xeon).", "Our DFT code, r²SCAN+SOC single point with density of states (17 atoms, 72 k-points, 576-point k-mesh for the density of states): 66 s on 16 vCPUs (AMD EPYC).", "Together these used 67 vCPU-minutes."]}}